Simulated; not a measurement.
{"formula": "Cu2PtSe4", "space_group": "Imma", "property": "Bader charges", "method": {"name": "r²SCAN, with Bader's analysis of the density", "program": "our DFT code", "known_error": "In our tests on over 100 crystals, our DFT code's and VASP's mean charges of an element differed by 0.01 e in the median, and by about 0.3 e at most, in perchlorates, where our DFT code's match a calculation with all the electrons."}, "notes": ["Sites are numbered by element in the order of the structure's list, and are given only where an element's atoms differ by 0.05 e or more.", "A Bader charge is not an oxidation state: in a salt it's usually smaller, and in an alloy it also counts how the atoms share the space.", "Our own script averages the atoms' charges, and gives any maximum of the density on a bond between two like atoms of a non-metal or metalloid to those atoms.", "Electrons between the atoms, as in an electride, count as an atom's unless the density has a maximum there.", "The values leave out spin–orbit coupling."], "values": {"mean_charges_e": {"Cu": 0.51, "Pt": 0.21, "Se": -0.31}, "charges_of_unlike_sites_e": {"Cu1": 0.57, "Cu2": 0.45, "Se1": -0.34, "Se2": -0.28}, "mean_basin_volumes_Å3": {"Cu": 13.4, "Pt": 17.5, "Se": 23.8}}, "structure": {"cell": {"a": 7.051, "b": 7.328, "c": 10.796}, "sites": [["Cu", "4c", 0.25, 0.25, 0.25], ["Cu", "4e", 0, 0.25, 0.6478], ["Pt", "4a", 0, 0, 0], ["Se", "8h", 0, 0.02, 0.2317], ["Se", "8i", 0.2437, 0.25, 0.0041]], "relaxed_in": "r²SCAN", "starting_structure": "a calculated one from the Alexandria database"}, "ground_state": {"method": "r²SCAN", "program": "our DFT code", "energy_above_hull_meV_per_atom": 51, "magnetic_order": "none"}, "run_times": {"this_property": ["Our DFT code, r²SCAN single point with Bader charges (14 atoms, 7×7×7 k-mesh): 46 s on 16 vCPUs (Intel Xeon)."]}}